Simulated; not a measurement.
{"series": "Guests put into the same voids of amorphous TiSi, in which only the guest changes", "guest": "Hf", "host": "amorphous TiSi", "what": "One extra Hf atom, put in turn into each cell's roomiest void and the roomiest that lies 4.5 Å or more from that, and the lowest way that was found out of the place in which it comes to rest. That can be the site of a host atom, which it has pushed away. These are single hops, often uphill or with neighbours moving too, and not a path across the film.", "method": "Plane-wave PAW DFT in our DFT code, in neutral cells at the host's own lattice, with a Gaussian smearing of 0.1 eV and no vibrational terms. r²SCAN relaxed the atoms to about 0.025 eV/Å, and ran climbing-image elastic bands to 0.06, at the one k-point (¼, ¼, ¼) and without the program's default test that a top has only one unstable direction. Its energies are single points with a search for lower electronic states, on a shifted 2×2×2 mesh, with a smooth cutoff centred on 510 eV, and are extrapolated to no smearing. PBEsol and RPBE have the same structures, scaled to the host's volume in that functional, with no relaxation or search of their own, so a very low barrier can come out negative. They start from r²SCAN's state, or for a foreign guest from V to Ni afresh, with a moment on it.", "search": "The learned potential PET-MAD-S 1.6 let the guest fall, up to six times, to any lower state that it found within 2 Å or behind a barrier under 0.3 eV. It then pulled it in up to 16 directions until it rested in a well 2 Å or more away, and relaxed up to six of those paths. r²SCAN ran up to four of the lowest. From r²SCAN's start, another learned potential then made bands to up to 32 points around the guest, and r²SCAN ran up to three of the lowest. Where r²SCAN met a lower start, both searches proposed again from there, for up to six rounds in all. r²SCAN's lowest band from the last start that moves the guest 1.8 Å or more is given, with any that ends in a well preferred. In 1 of the voids a like guest's result pointed to a much lower path or site, so its path, or its whole structure with this guest in its place, was tried too, with more rounds from any lower start. ", "definitions": "The solution energy is the cell's with the guest, less the host's and that of an atom of the guest's element. Where the host relaxed to a lower state once the guest was taken out, that state is the reference (host_settled_by_eV). The barrier is the path's top over its start, and the top over the element is the sum of those two. Any settling of the glass along the path counts in its top and end. Where the guest's resting place includes the chief moves of a still lower state, which the same cell reached once a guest was taken out in another run, that one is the reference (host_settled_in_another_run_by_eV). An element's reference is its crystal, relaxed in each functional: hexagonal close-packed Hf. A rate is (kT/h) exp(−barrier/kT), with that prefactor assumed, for a guest that is already at the start. It ignores the hop back, and so is no rate of diffusion. Neighbours lie within 0.45 Å of the sum of the two covalent radii. Charges and volumes are Bader's, and are null where the program warned of unstable basins at or beside the guest, and for Be, whose charges proved erratic. Moments are Hirshfeld's, and in a host that is otherwise no magnet a small one on the cell alone may be an artefact. atoms_near lists those within 3.6 Å of the guest, by their x, y and z from it in Å. band is at the one k-point, and gives each image's distance of the guest from its start in Å, and its energy in eV. Of the other bands, an unfinished one was usually stopped as too high, so its top is no saddle, and one to no well ends under 0.05 eV below its top. band's_warnings are the program's own codes. estimated_change_at_a_relaxed_volume_eV comes from the pressures and the bulk modulus, and isn't included in any value.", "lab_check": "This missed its check. It rests on three loose measurements of Cu's activation energy, with a mark of 25% on average. The last probably includes the energy of solution, and our mean top over the element is 58% under it. We found no value that we could use for amorphous Ta–N, Ta–Si–N, Ti–Si–N, W–N or a carbide. In 32 scored cases in metallic glasses the same barrier was on average 53% off, and too low in all. So these single hops' barriers and rates shouldn't be taken for those of long-range diffusion. No solution energy was checked.", "known_errors": "Sites differ, so in nitrides and carbides a case's mean solution energy has a standard error of about 0.24 eV (34% of its typical size), and its mean barrier one of 0.23 eV (18%). In other hosts those are 0.16 eV (26%) and 0.18 eV (16%). A missed path leaves a barrier too high, and a missed site leaves a solution energy too high and usually its barrier too low. A settling of the glass that no run exposed counts as binding, and leaves a solution energy too low. The later rounds of the search lowered the first round's top by over 0.1 eV in 161 of 791 voids. In 5% of hops the motion across the top is chiefly the host's, so the barrier of the guest's own step may differ. In 15 cases, a search twice as hard from another seed moved 90 solution energies by a mean of 0.24 eV (31% of their mean size): 22 down and 14 up by over 0.1 eV, and at worst by 2.0. It moved 88 barriers by a mean of 0.29 eV (22% of their mean size): 22 down and 24 up by over 0.1 eV, and at worst by 2.5. It moved those 15 cases' mean barriers by a mean of 0.16 eV (12% of their mean size). Going from the one k-point to the mesh moved 1309 barriers of voids and vacancies by a mean of 0.05 eV (5% of their mean size), and a 3×3×3 mesh then moved 16 voids' barriers by a mean of 0.02 eV (1% of their mean size). VASP's r²SCAN, on the same structures, differed from 23 barriers by a mean of 0.005 eV (0.5% of their mean size). The test of a top's order left 13 voids' barriers unchanged, 12 of them in metallic glasses. Three more, in trial cells of nitrides, gave no comparison, as the repeat found a lower start. No larger cell was tried.", "the_host": {"cells": "3 periodic cells with no surface, chosen from four or five for a low energy and no strong Bragg peak, though so small a cell can be partly ordered or demixed. Learned potentials quenched them from the melt (NEP89, under 1 GPa, at about 2, 10 and 30 K/ps). The learned PET-MAD-S 1.6 annealed each briefly and kept whichever of 450 or more local disturbances, swaps of unlike atoms among them, lowered it, and r²SCAN relaxed it to about zero stress. Such a glass can still settle further, and a deposited film can be more porous, less pure or crystalline.", "atoms_in_a_cell": {"Si": 54, "Ti": 54}, "in_r²SCAN_without_spin": {"density_g_cm3": 4.21, "one_cell's_rough_bulk_modulus_GPa": 140, "states_at_the_Fermi_level_per_eV_and_atom": 0.58, "mean_Bader_charges_e": {"Si": -1.16, "Ti": 1.16}}}, "over_the_voids": {"solution_energy_eV": {"count": 6, "mean": {"r²SCAN": -0.29, "PBEsol": -0.2, "RPBE": -0.23}, "r²SCAN's_range": [-0.96, 0.06], "r²SCAN's_standard_error": 0.15, "methods'_agreement_beyond_0.05_eV": {"on_each_member's_sign": {"agree": 6, "disagree": 0}, "on_each_pair's_order": {"agree": 11, "disagree": 1, "too_close_to_tell": 3}}}, "barrier_eV": {"count": 6, "mean": {"r²SCAN": 2.1, "PBEsol": 2.06, "RPBE": 1.94}, "r²SCAN's_range": [1.2, 3.67], "r²SCAN's_standard_error": 0.38, "methods'_agreement_beyond_0.05_eV": {"on_each_member's_sign": {"agree": 6, "disagree": 0}, "on_each_pair's_order": {"agree": 14, "disagree": 0, "too_close_to_tell": 1}}}, "top_over_the_element_eV": {"count": 6, "mean": {"r²SCAN": 1.81, "PBEsol": 1.86, "RPBE": 1.71}, "r²SCAN's_range": [1.07, 3.5], "r²SCAN's_standard_error": 0.35, "methods'_agreement_beyond_0.05_eV": {"on_each_member's_sign": {"agree": 6, "disagree": 0}, "on_each_pair's_order": {"agree": 14, "disagree": 0, "too_close_to_tell": 1}}}}, "voids": [{"cell": 1, "solution_energy_eV": {"r²SCAN": -0.96, "PBEsol": -0.56, "RPBE": -0.81}, "barrier_eV": {"r²SCAN": 2.64, "PBEsol": 2.49, "RPBE": 2.4}, "top_over_the_element_eV": {"r²SCAN": 1.68, "PBEsol": 1.93, "RPBE": 1.59}, "end_over_start_eV": {"r²SCAN": 2.58, "PBEsol": 2.49, "RPBE": 2.38}, "log10_of_the_hop's_rate_per_s": {"100 °C": {"r²SCAN": -22.8, "PBEsol": -20.7, "RPBE": -19.5, "spread": 3.3}, "400 °C": {"r²SCAN": -6.6, "PBEsol": -5.5, "RPBE": -4.8, "spread": 1.8}}, "in_r²SCAN": {"start's_distance_from_the_void_Å": 2.1, "at_the_start": {"neighbours": {"Si": {"count": 7, "shortest_Å": 2.68, "mean_Å": 2.81}, "Ti": {"count": 7, "shortest_Å": 2.98, "mean_Å": 3.27}}, "charge_e": 1.17, "volume_Å³": 16.2, "moment_μB": 0.0, "atoms_near": "Si -0.16 -0.26 2.66; Si 1.34 2.36 -0.16; Si -1.07 -2.51 0.39; Si 2.61 0.19 -0.96; Si -1.39 -1.53 -1.93; Si -1.11 0.80 -2.57; Ti 0.89 -2.55 -1.25; Si 2.50 -1.55 0.64; Ti -2.27 1.24 1.54; Ti -1.07 2.70 -1.00; Ti 0.74 2.17 2.40; Ti 1.36 1.54 -2.62; Ti -3.32 0.26 -1.18"}, "host_atoms_displaced_over_1_Å_at_the_start": {"Si": 5, "Ti": 4}, "rise_in_the_cell's_pressure_on_insertion_GPa": 2.84, "estimated_change_at_a_relaxed_volume_eV": {"solution_energy": -0.29, "barrier": -0.12}, "at_the_top": {"neighbours": {"Si": {"count": 4, "shortest_Å": 2.5, "mean_Å": 2.7}, "Ti": {"count": 9, "shortest_Å": 2.84, "mean_Å": 3.34}}, "charge_e": 1.0, "volume_Å³": 18.3, "moment_μB": 0.0, "cell's_moment_μB": 0.7}, "moving_most_across_the_top": "the guest", "at_the_end": {"neighbours": {"Si": {"count": 5, "shortest_Å": 2.47, "mean_Å": 2.7}, "Ti": {"count": 9, "shortest_Å": 2.88, "mean_Å": 3.28}}, "charge_e": 1.06, "volume_Å³": 16.9, "moment_μB": 0.0, "cell's_moment_μB": 1.0}, "jump_Å": 2.27, "neighbours_left_behind": 7, "other_atoms_that_moved_over_1_Å": ["Si 2.2"], "band": [[0.0, 0.0], [0.0, 0.07], [0.1, 0.25], [0.1, 0.6], [0.1, 1.02], [0.4, 1.38], [0.7, 1.77], [1.2, 2.36], [1.8, 2.57], [2.0, 2.54], [2.3, 2.5]], "other_bands'_tops_eV": ["6.11 (unfinished)"], "moved_with_spin": false, "rise_in_the_cell's_pressure_from_start_to_top_GPa": 0.52}}, {"cell": 1, "solution_energy_eV": {"r²SCAN": -0.15, "PBEsol": -0.11, "RPBE": -0.12}, "barrier_eV": {"r²SCAN": 1.64, "PBEsol": 1.61, "RPBE": 1.53}, "top_over_the_element_eV": {"r²SCAN": 1.49, "PBEsol": 1.49, "RPBE": 1.41}, "end_over_start_eV": {"r²SCAN": 1.43, "PBEsol": 1.39, "RPBE": 1.31}, "log10_of_the_hop's_rate_per_s": {"100 °C": {"r²SCAN": -9.2, "PBEsol": -8.8, "RPBE": -7.7, "spread": 1.5}, "400 °C": {"r²SCAN": 0.9, "PBEsol": 1.1, "RPBE": 1.7, "spread": 0.8}}, "in_r²SCAN": {"start's_distance_from_the_void_Å": 0.4, "at_the_start": {"neighbours": {"Si": {"count": 6, "shortest_Å": 2.62, "mean_Å": 2.75}, "Ti": {"count": 9, "shortest_Å": 2.75, "mean_Å": 3.27}}, "charge_e": 1.02, "volume_Å³": 15.8, "moment_μB": 0.0}, "host_atoms_displaced_over_1_Å_at_the_start": {"Si": 3, "Ti": 1}, "rise_in_the_cell's_pressure_on_insertion_GPa": 1.95, "estimated_change_at_a_relaxed_volume_eV": {"solution_energy": -0.14, "barrier": -0.05}, "at_the_top": {"neighbours": {"Si": {"count": 7, "shortest_Å": 2.61, "mean_Å": 2.93}, "Ti": {"count": 7, "shortest_Å": 2.71, "mean_Å": 3.04}}, "charge_e": 1.06, "volume_Å³": 15.8, "moment_μB": 0.0}, "moving_most_across_the_top": "the guest", "at_the_end": {"neighbours": {"Si": {"count": 6, "shortest_Å": 2.59, "mean_Å": 2.72}, "Ti": {"count": 7, "shortest_Å": 2.65, "mean_Å": 2.98}}, "charge_e": 0.92, "volume_Å³": 14.9, "moment_μB": 0.0}, "jump_Å": 1.9, "neighbours_left_behind": 6, "other_atoms_that_moved_over_1_Å": ["Si 1.5", "Si 1.1", "Ti 1.0"], "band": [[0.0, 0.0], [0.1, 0.12], [0.1, 0.52], [0.4, 1.09], [0.9, 1.58], [1.3, 1.67], [1.6, 1.64], [1.8, 1.56], [1.9, 1.52], [1.9, 1.51], [1.9, 1.5]], "other_bands'_tops_eV": ["2.20 (unfinished)", "2.30 (unfinished)", "2.36 (unfinished)", "2.48 (unfinished)", "2.88 (unfinished)", "2.90 (unfinished)"], "moved_with_spin": false, "rise_in_the_cell's_pressure_from_start_to_top_GPa": 0.35}}, {"cell": 2, "solution_energy_eV": {"r²SCAN": -0.43, "PBEsol": -0.24, "RPBE": -0.24}, "barrier_eV": {"PBEsol": 2.14, "RPBE": 2.04}, "top_over_the_element_eV": {"PBEsol": 1.9, "RPBE": 1.8}, "end_over_start_eV": {"RPBE": 1.52}, "log10_of_the_hop's_rate_per_s": {"100 °C": {"r²SCAN": -16.6, "PBEsol": -16.0, "RPBE": -14.6, "spread": 2.0}, "400 °C": {"r²SCAN": -3.2, "PBEsol": -2.9, "RPBE": -2.1, "spread": 1.1}}, "in_r²SCAN": {"start's_distance_from_the_void_Å": 1.0, "at_the_start": {"neighbours": {"Si": {"count": 7, "shortest_Å": 2.58, "mean_Å": 2.71}, "Ti": {"count": 9, "shortest_Å": 2.7, "mean_Å": 3.3}}, "charge_e": 1.17, "volume_Å³": 14.4, "moment_μB": 0.1, "cell's_moment_μB": 0.6}, "host_atoms_displaced_over_1_Å_at_the_start": {"Si": 1}, "rise_in_the_cell's_pressure_on_insertion_GPa": 2.01, "estimated_change_at_a_relaxed_volume_eV": {"solution_energy": -0.14, "barrier": -0.08}, "at_the_top": {"neighbours": {"Si": {"count": 5, "shortest_Å": 2.52, "mean_Å": 2.7}, "Ti": {"count": 8, "shortest_Å": 2.65, "mean_Å": 3.08}}, "charge_e": 0.95, "volume_Å³": 15.2, "moment_μB": 0.0, "atoms_near": "Si 1.13 -0.83 -2.10; Si 1.32 2.27 -0.14; Ti -2.17 -0.33 1.49; Si -2.47 0.20 -1.02; Si -1.03 -2.46 0.40; Ti 0.90 1.30 2.24; Ti 2.79 0.24 -0.34; Ti 1.41 -2.48 -0.14; Si 2.08 -0.92 1.91; Ti -1.34 2.78 -0.05; Ti -1.32 -2.07 -2.37; Ti -0.08 -1.88 2.85; Si -0.71 0.26 -3.34"}, "moving_most_across_the_top": "Si, 2.7 Å from the guest", "at_the_end": {"neighbours": {"Si": {"count": 5, "shortest_Å": 2.56, "mean_Å": 2.67}, "Ti": {"count": 8, "shortest_Å": 2.65, "mean_Å": 3.06}}, "charge_e": 0.9, "volume_Å³": 14.7, "moment_μB": 0.0}, "jump_Å": 2.04, "neighbours_left_behind": 7, "other_atoms_that_moved_over_1_Å": ["Si 3.1"], "band": [[0.0, 0.0], [0.3, 1.21], [0.5, 0.42], [0.3, 1.24], [0.3, 1.54], [0.3, 0.4], [0.2, 0.37], [0.6, 0.87], [1.8, 2.24], [2.0, 2.08], [2.0, 1.64]], "other_bands'_tops_eV": ["2.89", "3.11", "2.81 (unfinished)", "3.14 (unfinished)", "3.26 (unfinished)"], "moved_with_spin": false, "rise_in_the_cell's_pressure_from_start_to_top_GPa": 0.51}}, {"cell": 2, "took_the_site_of_a_host_atom": "Ti", "solution_energy_eV": {"r²SCAN": 0.06, "PBEsol": 0.12, "RPBE": 0.15}, "barrier_eV": {"r²SCAN": 1.29, "PBEsol": 1.31, "RPBE": 1.16}, "top_over_the_element_eV": {"r²SCAN": 1.35, "PBEsol": 1.43, "RPBE": 1.31}, "end_over_start_eV": {"r²SCAN": 0.36, "PBEsol": 0.39, "RPBE": 0.38}, "log10_of_the_hop's_rate_per_s": {"100 °C": {"r²SCAN": -4.5, "PBEsol": -4.8, "RPBE": -2.8, "spread": 2.0}, "400 °C": {"r²SCAN": 3.5, "PBEsol": 3.4, "RPBE": 4.4, "spread": 1.0}}, "in_r²SCAN": {"start's_distance_from_the_void_Å": 2.2, "at_the_start": {"neighbours": {"Si": {"count": 7, "shortest_Å": 2.68, "mean_Å": 2.84}, "Ti": {"count": 8, "shortest_Å": 2.78, "mean_Å": 3.21}}, "charge_e": 1.03, "volume_Å³": 16.0, "moment_μB": 0.0, "atoms_near": "Si 0.90 1.11 2.27; Si 1.35 -0.92 -2.17; Si -2.00 -1.54 -1.01; Si -1.62 0.73 -2.07; Ti 0.90 1.57 -2.11; Ti 2.02 -0.89 1.81; Si 1.81 -2.25 -0.14; Ti -0.59 -2.57 1.28; Si -1.43 1.83 1.86; Si -0.03 3.13 0.54; Ti -3.11 0.58 0.32; Ti -1.13 -0.41 3.02; Ti 2.51 2.16 0.58"}, "host_atoms_displaced_over_1_Å_at_the_start": {"Si": 1, "Ti": 1}, "rise_in_the_cell's_pressure_on_insertion_GPa": 1.78, "estimated_change_at_a_relaxed_volume_eV": {"solution_energy": -0.11, "barrier": -0.06}, "at_the_top": {"neighbours": {"Si": {"count": 7, "shortest_Å": 2.63, "mean_Å": 2.8}, "Ti": {"count": 7, "shortest_Å": 2.88, "mean_Å": 3.19}}, "charge_e": 1.28, "volume_Å³": 15.1, "moment_μB": 0.0, "atoms_near": "Si 2.50 -0.39 -0.71; Si -1.47 -2.00 -0.95; Si -1.74 0.28 -2.02; Si 0.34 2.71 0.35; Si 1.02 -0.07 2.62; Ti 2.29 1.39 1.04; Si 1.24 -2.48 -0.97; Ti -0.91 1.55 2.37; Si 1.57 0.79 -2.60; Ti 0.27 -1.35 -2.84; Ti -0.79 -1.94 2.47; Ti 2.25 -1.93 1.43; Ti -3.27 -0.45 0.00; Ti -2.41 2.43 -0.46; Si -0.05 -3.41 0.76"}, "moving_most_across_the_top": "the guest", "at_the_end": {"neighbours": {"Si": {"count": 8, "shortest_Å": 2.56, "mean_Å": 2.76}, "Ti": {"count": 7, "shortest_Å": 2.89, "mean_Å": 3.18}}, "charge_e": 1.3, "volume_Å³": 13.9, "moment_μB": 0.0, "cell's_moment_μB": 1.1}, "jump_Å": 2.75, "neighbours_left_behind": 8, "other_atoms_that_moved_over_1_Å": ["Ti 2.8", "Si 2.6"], "band": [[0.0, 0.0], [0.1, 0.19], [0.3, 0.51], [0.9, 0.98], [1.2, 1.07], [1.4, 1.03], [1.7, 1.07], [2.0], [2.5, 0.73], [2.6, 0.44], [2.8, 0.37]], "other_bands'_tops_eV": ["1.87 (unfinished)", "2.25 (unfinished)", "2.31 (unfinished)", "2.34 (unfinished)"], "moved_with_spin": false, "rise_in_the_cell's_pressure_from_start_to_top_GPa": 0.43}}, {"cell": 3, "solution_energy_eV": {"r²SCAN": -0.13, "PBEsol": -0.31, "RPBE": -0.19}, "barrier_eV": {"r²SCAN": 1.2, "PBEsol": 1.25, "RPBE": 1.15}, "top_over_the_element_eV": {"r²SCAN": 1.07, "PBEsol": 0.94, "RPBE": 0.96}, "end_over_start_eV": {"r²SCAN": 0.28, "PBEsol": 0.51, "RPBE": 0.33}, "log10_of_the_hop's_rate_per_s": {"100 °C": {"r²SCAN": -3.3, "PBEsol": -4.0, "RPBE": -2.7, "spread": 1.3}, "400 °C": {"r²SCAN": 4.2, "PBEsol": 3.8, "RPBE": 4.5, "spread": 0.7}}, "host_settled_in_another_run_by_eV": {"r²SCAN": 0.27}, "in_r²SCAN": {"start's_distance_from_the_void_Å": 0.9, "at_the_start": {"neighbours": {"Si": {"count": 7, "shortest_Å": 2.6, "mean_Å": 2.75}, "Ti": {"count": 7, "shortest_Å": 2.8, "mean_Å": 3.07}}, "charge_e": 1.04, "volume_Å³": 14.8, "moment_μB": 0.0}, "host_atoms_displaced_over_1_Å_at_the_start": {"Si": 8, "Ti": 4}, "rise_in_the_cell's_pressure_on_insertion_GPa": 1.75, "estimated_change_at_a_relaxed_volume_eV": {"solution_energy": -0.19, "barrier": -0.07}, "at_the_top": {"neighbours": {"Si": {"count": 6, "shortest_Å": 2.57, "mean_Å": 2.73}, "Ti": {"count": 7, "shortest_Å": 2.87, "mean_Å": 3.28}}, "charge_e": 1.19, "volume_Å³": 15.7, "moment_μB": 0.0, "atoms_near": "Si 1.53 -1.99 0.57; Si 0.28 2.54 -0.69; Si -0.95 -2.50 0.10; Si -1.90 1.80 0.82; Si -0.18 0.57 -2.77; Ti 2.59 0.85 0.90; Si -0.96 -1.56 2.25; Ti -2.87 -0.69 0.83; Ti -2.22 1.39 -1.69; Ti -1.40 -1.71 -2.28; Ti -1.14 0.87 3.21; Ti 1.51 -1.36 2.89; Si 3.09 0.63 -1.70"}, "moving_most_across_the_top": "the guest", "at_the_end": {"neighbours": {"Si": {"count": 6, "shortest_Å": 2.57, "mean_Å": 2.73}, "Ti": {"count": 6, "shortest_Å": 2.83, "mean_Å": 3.1}}, "charge_e": 1.13, "volume_Å³": 15.3, "moment_μB": 0.0}, "jump_Å": 2.14, "neighbours_left_behind": 7, "other_atoms_that_moved_over_1_Å": ["Si 1.8", "Si 1.6", "Si 1.2"], "band": [[0.0, 0.0], [0.1, 0.26], [0.0, 0.48], [0.1, 0.59], [0.3, 0.97], [0.6, 1.22], [1.0], [1.6, 1.04], [1.9, 0.71], [2.0, 0.43], [2.1, 0.26]], "other_bands'_tops_eV": ["1.35", "1.38", "1.38", "1.83 (unfinished)", "3.30 (unfinished)"], "moved_with_spin": false, "rise_in_the_cell's_pressure_from_start_to_top_GPa": 0.37}}, {"cell": 3, "took_the_site_of_a_host_atom": "Ti", "solution_energy_eV": {"r²SCAN": -0.16, "PBEsol": -0.1, "RPBE": -0.15}, "barrier_eV": {"r²SCAN": 3.67, "PBEsol": 3.59, "RPBE": 3.33}, "top_over_the_element_eV": {"r²SCAN": 3.5, "PBEsol": 3.49, "RPBE": 3.18}, "end_over_start_eV": {"r²SCAN": 1.67, "PBEsol": 1.49, "RPBE": 1.55}, "log10_of_the_hop's_rate_per_s": {"100 °C": {"r²SCAN": -36.6, "PBEsol": -35.6, "RPBE": -32.1, "spread": 4.5}, "400 °C": {"r²SCAN": -14.3, "PBEsol": -13.7, "RPBE": -11.8, "spread": 2.5}}, "in_r²SCAN": {"start's_distance_from_the_void_Å": 2.0, "at_the_start": {"neighbours": {"Si": {"count": 8, "shortest_Å": 2.62, "mean_Å": 2.82}, "Ti": {"count": 9, "shortest_Å": 3.14, "mean_Å": 3.4}}, "charge_e": 1.44, "volume_Å³": 14.6, "moment_μB": 0.0, "cell's_moment_μB": 0.8}, "host_atoms_displaced_over_1_Å_at_the_start": {"Si": 2, "Ti": 2}, "rise_in_the_cell's_pressure_on_insertion_GPa": 2.56, "estimated_change_at_a_relaxed_volume_eV": {"solution_energy": -0.23, "barrier": -0.34}, "at_the_top": {"neighbours": {"Si": {"count": 6, "shortest_Å": 2.52, "mean_Å": 2.7}, "Ti": {"count": 7, "shortest_Å": 2.74, "mean_Å": 3.16}}, "charge_e": 1.08, "volume_Å³": 15.3, "moment_μB": 0.1, "cell's_moment_μB": 1.1, "atoms_near": "Si 0.97 -1.36 -1.89; Si -0.92 -1.54 1.88; Si -0.47 2.26 1.35; Si 0.55 1.90 -1.85; Ti -2.43 0.54 1.15; Si 2.54 -0.90 0.75; Ti 2.02 1.97 0.50; Si -1.80 1.95 -1.06; Ti 0.79 -2.76 0.45; Ti -1.21 0.21 -2.73; Ti 2.80 0.38 -1.60"}, "moving_most_across_the_top": "Si, 2.8 Å from the guest", "at_the_end": {"neighbours": {"Si": {"count": 6, "shortest_Å": 2.67, "mean_Å": 2.76}, "Ti": {"count": 9, "shortest_Å": 2.87, "mean_Å": 3.23}}, "charge_e": 1.15, "volume_Å³": 15.3, "moment_μB": 0.0}, "jump_Å": 3.44, "neighbours_left_behind": 11, "other_atoms_that_moved_over_1_Å": ["Ti 2.0", "Ti 1.8", "Ti 1.5", "Si 1.1"], "band": [[0.0, 0.0], [0.1, 0.49], [0.2, 0.71], [1.4, 2.67], [2.4, 3.59], [2.9, 3.63], [3.1, 3.47], [3.4, 3.07], [3.5, 2.44], [3.5, 1.97], [3.4, 1.62]], "other_bands'_tops_eV": ["3.63", "4.07 (unfinished)", "4.69 (unfinished)", "4.93 (unfinished)"], "moved_with_spin": false, "rise_in_the_cell's_pressure_from_start_to_top_GPa": 1.43}}], "run_times": ["a search for paths on the learned potential PET-MAD-S 1.6 (109 atoms): 4,018 s on 16 vCPUs (Intel Xeon).", "r²SCAN relaxations and elastic bands in our DFT code, for a guest in a void, 17 runs (109 atoms): 26 to 88 s each on one H100.", "searches for saddles and their ends with a learned potential, and not DFT, 7 runs (109 atoms): 41 to 151 s each on one shared H100.", "searches for lower electronic states, and single points in r²SCAN, PBEsol and RPBE, in our DFT code, 7 runs (108 to 109 atoms): 35 to 171 s each on one H100.", "a search for paths on the learned potential PET-MAD-S 1.6, 3 runs (109 atoms): 1,656 to 3,182 s each on 4 vCPUs (AMD EPYC).", "r²SCAN relaxation of an element's crystal in our DFT code (2 atoms): 15 s on 8 vCPUs (AMD EPYC).", "PBEsol relaxation of an element's crystal in our DFT code (2 atoms): 10 s on 8 vCPUs (AMD EPYC).", "RPBE relaxation of an element's crystal in our DFT code (2 atoms): 11 s on 8 vCPUs (AMD EPYC).", "searches for lower electronic states, and single points in r²SCAN, PBEsol and RPBE, in our DFT code, 2 runs (108 atoms): 31 to 33 s each on one H200."]}